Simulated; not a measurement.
{"formula": "LaMg4Cu", "space_group": "Pmma", "property": "plasma frequency and Fermi velocity", "method": {"name": "r²SCAN", "program": "The DFT code and BoltzTraP2 26.3.1", "known_error": "In our tests on 28 metals, its plasma frequencies missed the measured ones by 13% in the median and were mostly too high, most of all in the magnets Fe and FeSn, at 1.7 and 2.6 times the measured."}, "notes": ["BoltzTraP2 interpolated the bands from 858 irreducible k-points. The sums over the Fermi surface are at 300 K, without spin–orbit coupling. The plasma frequency is Drude's, unscreened. All electrons are taken to have one mean free path λ, which isn't calculated. Correlations that make electrons heavier are left out."], "structure": {"cell": {"a": 8.588, "b": 4.32, "c": 7.583}, "sites": [["La", "2e", 0.25, 0, 0.4023], ["Mg", "2a", 0, 0, 0], ["Mg", "2f", 0.25, 0.5, 0.0484], ["Mg", "4j", 0.0637, 0.5, 0.7027], ["Cu", "2e", 0.25, 0, 0.8031]], "relaxed_in": "r²SCAN", "starting_structure": "a calculated one from the Alexandria database"}, "values": {"plasma_frequency_eV": 3.32, "rms_fermi_velocity_1e5_m_per_s": 4.19, "resistivity_times_mean_free_path_1e-16_ohm_m2": 20.3, "lowest_plasma_frequency_eV": 2.47, "highest_plasma_frequency_eV": 4.28, "resistivity_times_mean_free_path_along_best_axis_1e-16_ohm_m2": 13.3, "resistivity_times_mean_free_path_along_worst_axis_1e-16_ohm_m2": 33.6}, "ground_state": {"method": "r²SCAN", "program": "dft", "energy_above_hull_meV_per_atom": 16, "magnetic_order": "none"}, "notes_on_the_results": {"notes": ["The plasma frequency is 4.28 eV along b, 2.93 along a and 2.47 along c, with a root mean square of 3.32. On their own k-mesh, these sums have 0.56 states per eV and atom at the Fermi level.", "The resistivity times λ is 13.3 × 10⁻¹⁶ Ω m² along b, 23.4 along a and 33.6 along c, with a harmonic mean of 20.3."]}, "run_times": {"this_property": ["r²SCAN single point with band energies, 7 runs (12 atoms, 168 k-points): from 10 s (bands at 60 k-points) to 36 s (bands at 858 k-points) on 16 vCPUs (AMD EPYC), summing to 2.4 min.", "BoltzTraP2, band interpolation and Boltzmann transport, 4 runs (12 atoms, 7 bands): from 3 s (60 irreducible k-points) to 7 s (858 irreducible k-points) on 4 vCPUs (AMD EPYC), summing to 16 s.", "Together these used 39 vCPU-minutes."]}}